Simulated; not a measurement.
{"formula": "In2O3", "space_group": "R-3c", "property": "thermal expansion", "method": {"name": "the quasi-harmonic approximation to first order (Grüneisen's relation), by finite displacements in r²SCAN", "program": "The DFT code for the forces and stresses, with our own scripts for the phonons and their sums", "known_error": "In our test of r²SCAN on 31 insulators without moments, mostly simple and all bonded in three dimensions, the mean coefficient near 300 K was typically 9% from the measured one, and nine in ten were within 20%, while the seven whose axes were compared, all uniaxial, were typically 1 × 10⁻⁶/K off along an axis and 4 at worst, which a crystal that expands more may exceed."}, "notes": ["The phonons are frozen waves at 2 special wavevectors, in supercells of up to 40 atoms, with the crystal pulled and pushed by up to 0.8%.", "The modes and the stiffness are kept as at 0 K, so above 300 K a real crystal's coefficient usually rises further than these do.", "The full quasi-harmonic approximation, which lets the crystal soften as it swells and here, as a simplification, takes each frequency as a straight line in the strain, tends to overshoot in insulators.", "The middle third of the modes may mix unlike ones, so its mean frequency may be that of none of them.", "The listed modes are at the volume of 0 K, and their Grüneisen parameters are for pressure from all sides. A single mode's is less sure than a group's, above all at a low frequency.", "Left out are defects, melting and other changes of phase, and any anharmonicity beyond the modes' shift with strain.", "A mean coefficient is over the directions, and at one temperature unless a range is named. The bulk moduli are Reuss's bound. Those at 0 and 300 K are the static lattice's at those temperatures' volumes, so they have only the softening that comes from swelling. The modes are grouped by frequency, and their Grüneisen parameters are weighted by heat capacity. Those, the thermal pressures and any compliances are at the volume of 0 K with zero-point motion, and the mean coefficient is the thermal pressure over three times the modulus there.", "Wavevectors q are in the reciprocal axes of the conventional cell.", "The remaining notes are on the crystal's structure and ground state.", "The measured crystal that matches it was made under high pressure, and may be only metastable at normal pressure.", "A real form can lie above another if it is made at high pressure or temperature. DFT can also misrank two forms, as r²SCAN puts rutile above anatase, and hcp Co above bcc.", "The gap of an oxide of Zn, Cd, In or tetravalent Sn in r²SCAN is often half the real one."], "caution": "The crystal's structure or ground state is in some doubt; see the notes after the results.", "structure": {"cell": {"a": 5.508, "c": 14.561}, "sites": [["In", "12c", 0, 0, 0.143], ["O", "18e", 0.2966, 0, 0.25]], "relaxed_in": "r²SCAN", "starting_structure": "a measured one from the Crystallography Open Database"}, "values": {"mean_linear_expansion_at_300_K_1e-6_per_K": 6.2, "expansion_by_axis_at_300_K_1e-6_per_K": {"a": 5.7, "b": 5.7, "c": 7.3}, "thermal_pressure_by_axis_at_300_K_MPa_per_K": {"a": 3.4, "b": 3.4, "c": 3.0}, "compliances_at_0_K_per_TPa": {"S11 + S12": 3.07, "S13": -1.59, "S33": 6.12}, "mean_linear_expansion_by_temperature_1e-6_per_K": {"100 K": 2.0, "200 K": 4.7, "300 K": 6.2, "400 K": 7.0, "500 K": 7.4, "700 K": 7.8, "1000 K": 8.0, "1300 K": 8.1}, "mean_linear_expansion_from_300_to_1000_K_1e-6_per_K": 7.5, "fully_quasi_harmonic_expansion_at_300_K_1e-6_per_K": 6.4, "mean_gruneisen_parameter_at_300_K": 1.22, "mean_frequency_by_third_of_the_modes_cm-1": {"lowest": 136, "middle": 311, "highest": 518}, "gruneisen_parameter_by_third_of_the_modes": {"lowest": 0.8, "middle": 1.3, "highest": 1.7}, "part_of_mean_expansion_by_third_of_the_modes_1e-6_per_K": {"lowest": 1.7, "middle": 2.3, "highest": 2.2}, "thermal_pressure_at_300_K_MPa_per_K": 3.2, "zero_point_swelling_percent_of_volume": 0.65, "volume_at_300_K_Å3_per_atom": 12.87, "density_at_300_K_g_per_cm3": 7.16, "static_bulk_modulus_GPa": 173, "bulk_modulus_at_0_K_GPa": 169, "bulk_modulus_at_300_K_GPa": 167, "heat_capacity_at_constant_pressure_at_300_K_J_per_K_mol_atoms": 20.1, "specific_heat_at_300_K_J_per_g_K": 0.363, "calculated_wavevectors": [{"at": "q = (0, 0, 3/4)", "percent_of_zone": 25.0, "modes_as_cm-1_and_gruneisen_parameter": [[51, 1.2], [51, 1.2], [88, 0.7], [120, 0.8], [141, 1.4], [141, 1.4], [156, 0.9], [192, 1.01], [192, 1.01], [217, 1.17], [217, 1.17], [224, 1.02], [276, 0.92], [276, 0.92], [302, 1.23], [302, 1.23], [374, 1.07], [376, 2.21], [376, 2.21], [378, 0.97], [415, 2.04], [415, 2.04], [492, 1.83], [492, 1.83], [503, 1.5], [539, 1.44], [564, 1.76], [564, 1.76], [599, 1.45], [605, 1.52]]}, {"at": "q = (0, 1/2, 1/4)", "percent_of_zone": 75.0, "modes_as_cm-1_and_gruneisen_parameter": [[91, 0.3], [100, 0.1], [103, 1.1], [103, 0.3], [122, 0.8], [131, 0.5], [163, 0.8], [172, 0.9], [188, 1.45], [192, 1.08], [222, 1.45], [246, 1.1], [266, 1.14], [281, 1.03], [284, 1.18], [327, 1.05], [332, 1.36], [355, 1.12], [384, 2.13], [426, 1.73], [430, 1.84], [444, 1.67], [467, 2.17], [473, 2.03], [497, 1.62], [519, 1.72], [564, 1.52], [584, 1.61], [595, 1.54], [601, 1.5]]}]}, "measured": ["The measured bulk modulus is 176 ± 7 GPa, at room temperature, by x-ray diffraction under pressure, on a powder (García-Domene et al., Journal of Physical Chemistry C, 2015).", "Measured: bulk modulus 215.1 GPa (hexagonal).", "Measured: density 7.311 g/cm³ (hexagonal).", "Measured: density 7.3115 g/cm³ (α, corundum).", "Measured on In2O3 (Ia-3): heat capacity 92 J/(mol K) (298.15 K).", "Measured on In2O3 (Ia-3): linear thermal expansion coefficient 6.9 10⁻⁶/K (293 K).", "Measured on In2O3 (Ia-3): linear thermal expansion coefficient 7.2 10⁻⁶/K (300 to 1273 K).", "Measured on In2O3 (bixbyite, Ia-3): linear thermal expansion coefficient 6.7 10⁻⁶/K.", "Measured: volume 12.61 Å³/atom (diffraction)."], "ground_state": {"method": "r²SCAN", "program": "dft", "energy_above_hull_meV_per_atom": 21, "magnetic_order": "none"}, "notes_on_the_results": {"notes": ["As a check, a set that samples the zone more coarsely (one special wavevector, in a supercell of 20 atoms) gives a mean coefficient of 6.2 × 10⁻⁶/K and a mean Grüneisen parameter of 1.21, both at 300 K. Along an axis the two sets' coefficients differ by up to 0.4 × 10⁻⁶/K. Both sets were chosen by the learned potentials PET-OMAD and PET-MAD, which give 9.0 and 6.1 × 10⁻⁶/K for the mean coefficient at 300 K, on structures that the potentials relaxed and DFT didn't.", "In the coarser set of wavevectors, the Grüneisen parameters of the groups of modes differ by up to 0.07, and their mean frequencies by up to 4%.", "No mode at these wavevectors has a negative Grüneisen parameter.", "In DFT the crystal has no imaginary mode at the wavevectors that were calculated for these numbers, near the volume that zero-point motion gives it. It is stable throughout the zone in the learned potentials PET-OMAD, PET-MAD and PET-OMat, on structures that the potentials relaxed and DFT didn't.", "A separate calculation of its harmonic spectrum, by frozen waves, found no imaginary mode at its own wavevectors.", "The remaining notes are on the crystal's structure and ground state.", "The crystal lies 21 meV per atom above another structure of this formula, a measured one (COD 2310009) in space group Ia-3."]}, "run_times": {"this_property": ["The learned potential PET-OMAD, relaxation, and quasi-harmonic phonons in supercells (10-atom unit cell): 86 s on 4 vCPUs (AMD EPYC).", "The learned potential PET-MAD, relaxation, and quasi-harmonic phonons in supercells (10-atom unit cell): 84 s on 4 vCPUs (Intel Xeon).", "The learned potential PET-OMat, relaxation, and quasi-harmonic phonons in supercells (10-atom unit cell): 55 s on 4 vCPUs (Intel Xeon).", "r²SCAN single point, 14 runs (10 atoms, 6×6×6 k-mesh): 4 to 10 s each on 4 vCPUs, summing to 95 s.", "r²SCAN single point, 76 runs: from 11 s (20 atoms, 108 k-points) to 1.7 min (40 atoms, 60 k-points) on 16 vCPUs, summing to 41 min.", "Together these used 11 vCPU-hours."]}}